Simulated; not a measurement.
{"formula": "InGaSb2", "space_group": "I-42d", "property": "Raman spectrum", "method": {"name": "harmonic modes at Γ, from force constants by displacements in r²SCAN+rVV10, and Born charges and Raman tensors by perturbation theory in r²SCAN, with Placzek's formula for a powder's areas at 532 nm and 300 K, off resonance", "program": "The DFT code, with our own scripts for the modes, their symmetries and their areas", "known_error": "In our tests on 40 insulators, half of 110 measured Raman lines were met within 1.4%, and nine in ten within 7%."}, "notes": ["Strongest means of largest area. Widths aren't calculated, and a narrow line may stand taller.", "Only a few kinds of bond are examined in naming a mode's motion, so it may also stretch others.", "The values leave out spin–orbit coupling.", "The remaining notes are on the crystal's structure and ground state.", "The ground state's two gaps alone don't show whether spin–orbit coupling has inverted the bands.", "With spin–orbit coupling a gap in r²SCAN+rVV10 is usually too narrow, unless the bands are inverted, so it needn't be nearer the real one than the gap without."], "caution": "Some of these results are doubtful; see the notes after them.", "values": {"lines_allowed_by_symmetry": 13, "strongest_line_cm-1": null, "strongest_line_percent_of_area": null, "strongest_line_efficiency_1e-9_per_cm_per_sr": null, "total_efficiency_1e-9_per_cm_per_sr": null, "lines": [{"frequency_cm-1": 45, "symmetry": "E", "area_percent_of_strongest": null, "kinetic_energy_and_motion": "Sb 48%, In 40%"}, {"frequency_cm-1": 63, "symmetry": "B1", "area_percent_of_strongest": null, "kinetic_energy_and_motion": "In 43%, Sb 41%, Ga 16%"}, {"frequency_cm-1": 64, "symmetry": "B2", "area_percent_of_strongest": null, "kinetic_energy_and_motion": "Sb 44%, In 31%, Ga 25%"}, {"frequency_cm-1": 72, "symmetry": "E", "area_percent_of_strongest": null, "kinetic_energy_and_motion": "Sb 55%, Ga 28%, In 17%"}, {"frequency_cm-1": 137, "symmetry": "A1", "area_percent_of_strongest": null, "kinetic_energy_and_motion": "Sb 100%"}, {"frequency_cm-1": 154, "symmetry": "E", "area_percent_of_strongest": null, "kinetic_energy_and_motion": "In 61%, Ga 28%; stretches In–Sb"}, {"frequency_cm-1": 171, "symmetry": "B1", "area_percent_of_strongest": null, "kinetic_energy_and_motion": "In 57%, Sb 28%, Ga 15%; stretches In–Sb"}, {"frequency_cm-1": 177, "symmetry": "E", "area_percent_of_strongest": null, "kinetic_energy_and_motion": "Sb 52%, In 47%; stretches In–Sb"}, {"frequency_cm-1": 180, "symmetry": "B2", "area_percent_of_strongest": null, "kinetic_energy_and_motion": "Sb 59%, In 41%; stretches In–Sb"}, {"frequency_cm-1": 199, "symmetry": "E", "area_percent_of_strongest": null, "kinetic_energy_and_motion": "Ga 55%, Sb 40%; stretches Ga–Sb"}, {"frequency_cm-1": 208, "symmetry": "B1", "area_percent_of_strongest": null, "kinetic_energy_and_motion": "Ga 69%, Sb 31%; stretches Ga–Sb"}, {"frequency_cm-1": 211, "symmetry": "E", "area_percent_of_strongest": null, "kinetic_energy_and_motion": "Ga 60%, Sb 37%; stretches Ga–Sb"}, {"frequency_cm-1": 217, "symmetry": "B2", "area_percent_of_strongest": null, "kinetic_energy_and_motion": "Ga 59%, Sb 41%; stretches Ga–Sb"}], "optical_modes_by_where_symmetry_allows_them": {"Raman": "A1 + 3B1", "Raman and infrared": "3B2 + 6E", "neither Raman nor infrared": "2A2"}, "mean_electronic_permittivity": null}, "structure": {"cell": {"a": 6.322, "c": 12.56}, "sites": [["In", "4a", 0, 0, 0], ["Ga", "4b", 0, 0, 0.5], ["Sb", "8d", 0.2729, 0.25, 0.125]], "relaxed_in": "r²SCAN+rVV10", "starting_structure": "a calculated one from the Alexandria database"}, "ground_state": {"method": "r²SCAN+rVV10", "program": "dft", "energy_above_hull_meV_per_atom": 5, "magnetic_order": "none"}, "notes_on_the_results": {"notes": ["In r²SCAN+rVV10 the crystal has almost no gap, so any laser would be in resonance.", "In r²SCAN+rVV10 the least direct gap is only 0.28 eV, under our limit of 0.3 eV, below which the response to a field may not be converged.", "In r²SCAN+rVV10 the least direct gap is only 0.28 eV, under our limit of 0.7 eV, below which a response of third order depends strongly on the gap, and may not be converged. So the lines' areas, the permittivity and any longitudinal frequency are unsettled, and nothing that rests on them counts as a value.", "Its lines under 50 cm⁻¹ aren't counted among the strongest, in the shares or in the efficiencies. They lie close to the laser's own line, and their areas go nearly as the inverse square of an unsure frequency. As calculated, and in percent of the strongest line above 50 cm⁻¹, the area is under 1 at 45 cm⁻¹.", "By the unsettled areas, the line of largest area above 50 cm⁻¹, at 211 cm⁻¹ and of symmetry E, has an efficiency of 50558 × 10⁻⁹ per cm and steradian, and 47% of the area of all the transverse lines above 50 cm⁻¹. Together, they have 108593 × 10⁻⁹ per cm and steradian.", "With a least direct gap of only 0.28 eV in r²SCAN+rVV10, the Raman strengths are rough, and in our test a gap of 1.2 eV gave ZnO the wrong strongest line. They grow fast as a gap narrows, so any error in the gap shows in them, and a laser of 2.33 eV that is near the real gap, or above it, gives other strengths, by resonance.", "Polar modes are given at their transverse frequencies, with only the Raman area that is scattered within about 15 cm⁻¹ of those. Their longitudinal and oblique waves scatter at other frequencies, up to 224 cm⁻¹, and are left out of the lines, the total and the shares.", "A separate calculation of its harmonic spectrum, by frozen waves, found no imaginary mode at its own wavevectors.", "The remaining notes are on the crystal's structure and ground state.", "In r²SCAN+rVV10, a gap as narrow as this crystal's is often half the real one, or less."]}, "run_times": {"this_property": ["r²SCAN+rVV10 finite-difference Γ-point phonons with their ground state, 2 runs (8 atoms): 65 s (147 k-points) and 3.1 min (600 k-points) on 16 vCPUs (AMD EPYC).", "r²SCAN DFPT permittivity and Born charges with their ground state (8 atoms, 147 k-points, 9×9×9 k-mesh for the density and further k-points of its own for the field's response): 55 s on 16 vCPUs (AMD EPYC).", "r²SCAN DFPT Raman tensors and χ⁽²⁾ with their ground state (8 atoms, 4×4×4 k-mesh, 7×7×7 k-mesh for the density and further k-points of its own for the field's response): 18 min on 16 vCPUs (AMD EPYC).", "Together these used 6.2 vCPU-hours."]}}